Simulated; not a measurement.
{"step": "Ti(CH3)2Cp2* → Ti(CH3)2(Cp)* + (Cp)*", "covered_by": "Si*, 16 in the cell, or 8.8 a nm²", "abbreviations": {"Cp": "cyclopentadienyl, C5H5"}, "face": "C54-TiSi₂(111)", "about": "Part of a network of reactions for the thermal atomic layer deposition of TiSi2 on itself. The slab was cut from the crystal at rev-vdW-DF2's lattice (a = 4.805, b = 8.267, c = 8.541 Å), and is 6.9 Å thick, with its lowest 42% of atoms held and Si outermost. In rev-vdW-DF2 it had the lowest surface energy of 26 endings of 9 low-index faces that aren't polar, each in its smallest cell, at chemical potentials midway between those of the film's equilibria with its two neighbouring solids. In rev-vdW-DF2's tests of this slab with Cl, CO and an adatom, a finer k-mesh than the energies' moved an energy of adsorption by up to 0.01 eV (1.1%), a wider cell (where the site was the same) by 0.006 eV (0.5%), and more held layers by 0.04 eV (3.5%), where the percentages are of those energies' mean size. The film is taken to be this form of the crystal, though it may grow in another, or be amorphous.", "method": "Plane-wave PAW DFT in our DFT code. rev-vdW-DF2 made the structures and vibrations, from starts that learned potentials proposed, and r²SCAN+rVV10, optB88-vdW and RPBE are single points on those structures. optB88-vdW is close kin to rev-vdW-DF2, so their agreement shows little. RPBE has no dispersion, so it binds large fragments too weakly, to the slab and to each other. A star marks what is adsorbed. Energies are electronic, with no zero-point energy unless they say so. PET-MAD ran with D3 dispersion. The slab is Ti32Si64, with its lowest 40 atoms held, in a cell of 1.82 nm² by 27.5 Å, with a dipole correction. Its k-mesh is 2×2 shifted for structures and 2×2 shifted for energies, which are extrapolated from a Gaussian smearing of 0.2 eV. Each energy had a search for lower electronic states. rev-vdW-DF2's also tested for a magnet, and the other methods have spin only where it found one. In a bond or a structure the slab's atoms are marked (s) and the layer's (l), and z is from the slab's highest atom under the layer alone. Atoms count as bonded within 1.22 times the sum of their covalent radii plus 0.1 Å, and hollows of different stacking aren't told apart. Wavenumbers are with the slab held still, so by the reduced mass the stretch of a bond to one of its atoms is too low, by up to about half where that atom is much the lighter. The layer is held still too, so the stretch of a heavy atom's bond to one of its light atoms can be several times too low. The layer serves as the surface. Its atoms stay near their places in the lowest arrangement found in which all touch the slab, and none of the slab's moves by over about 1.8 Å. Each energy is taken against that layer alone. Whatever the equation names is added to the whole layer. Whether such a layer would form, or last at a process's temperature, isn't tested here. Each reactant and product is at its lowest found, in a cell of its own with the whole layer. But Ti(CH3)2Cp2* was sought by landing the free molecule, so a lower form may lie behind a barrier. A path may pass through such a form, and the values still count from the given one.", "the_layer_alone_in_rev-vdW-DF2": {"copies_by_their_bonds": {"Si to 2 Si and 1 Ti": 7, "Si to 4 Si and 2 Ti": 5, "Si to 2 Si and 2 Ti": 2, "Si to 3 Si and 2 Ti": 1, "Si to 1 Si and 1 Ti": 1}, "contacts_of_bonding_length_between_copies": {"Si–Si": 14}, "it_rebuilds_the_face": "It moves atoms of the slab by up to about 1.2 Å."}, "search": "The learned potential PET-MAD began 32 scans, and refined the lowest. DFT tried 3 of its lowest paths, and a lower one may exist. Moves between sites are taken to be faster than the step.", "known_errors": ["Against 15 barriers of small molecules on Ru, Rh, Ir and NiAl, derived from measurements (three are those of functionals that match molecular beams, one of them RPBE), the mean absolute error was 0.41 eV (46% of the mean size) in rev-vdW-DF2, 0.50 (55%) in r²SCAN+rVV10, 0.35 (39%) in optB88-vdW and 0.16 (18%) in RPBE. On average rev-vdW-DF2 put the 7 from the gas 0.56 eV (77%) too low, the 5 splittings on the surface 0.29 eV (31%) too low and the 3 recombinations 0.28 eV (22%) too high. In rev-vdW-DF2, 29 differences between them of over 0.2 eV (0.87 on average) were 58% off, and 86% had the right sign. So rev-vdW-DF2 missed our pass mark (0.2 eV and 25%, with differences under 50% off and 85% right in sign). RPBE met it. Trends between faces are barely tested. No measured case had a halogen, a precursor or a large ligand, or was on Mo or a silicide.", "In all 26 whole reactions that were checked against tabulated enthalpies (of metal halides, carbonyls and RuO₄), all four methods put the way from the gaseous precursor to the film too far uphill, by a mean 1.6 to 1.9 eV a molecule (47% to 57% of the mean size). Their spread doesn't show this error, and how it's shared among the steps is unknown.", "That check is of clean faces. Among spectators only two values were checked, water's binding among O on Ru and CO's barrier to burning among O on Rh (with 0.44 of a layer, against the measured 0.5), and the mean absolute error was 0.18 eV (20% of the mean size) in rev-vdW-DF2, 0.33 (37%) in r²SCAN+rVV10, 0.18 (21%) in optB88-vdW and 0.27 (30%) in RPBE. These are too few for a pass.", "A lower arrangement may exist. A fragment that is no step's reactant has seldom had such a start.", "Of 161 random states and tops on covered faces, a search twice as long from another seed found one lower by over 0.1 eV for 29 (18%), by 1.12 eV at most, and only a higher one for 25. It found one for 1 of the 2 that had none.", "In 14 random cases with no spin in the narrower cells, VASP's r²SCAN+rVV10 gave the saddles' heights over their two ends within 0.008 eV of this program's on average (1.0% of their mean size), and 0.04 eV at worst."], "outcome": "The top is a saddle that was converged on DFT's forces, with a negative curvature along its mode. DFT relaxations from its two sides gave the structures before and after it. Those could stop at 0.05 eV/Å, so either may be a shelf and no true minimum.", "top_above_the_reactants_eV": {"covered": {"r²SCAN+rVV10": 1.26, "optB88-vdW": 1.35, "RPBE": 1.52}, "clean": {"rev-vdW-DF2": 1.14, "r²SCAN+rVV10": 1.2, "optB88-vdW": 1.14, "RPBE": 1.54}}, "top_above_the_free_molecule_eV": {"covered": {"r²SCAN+rVV10": 0.57, "optB88-vdW": 0.51, "RPBE": 1.88, "signs": "agree"}, "clean": {"rev-vdW-DF2": 0.47, "r²SCAN+rVV10": 0.5, "optB88-vdW": 0.33, "RPBE": 1.91}}, "rise_of_the_top_from_the_clean_face_eV": {"r²SCAN+rVV10": 0.07, "optB88-vdW": 0.18, "RPBE": -0.03, "signs": "too near zero to tell"}, "rates": {"about": "By transition-state theory, at kT/h over the highest in free energy of the top and the two sides, with no tunnelling, diffusion or count of equivalent paths. Where two fragments meet, a constant is per site, and is to be multiplied by both coverages. The adsorbate's atoms vibrate harmonically on a rigid slab, with imaginary modes and those under 50 cm⁻¹ raised to that, which understates the entropy of what is loosely bound. They leave out the layer's own vibrations and the entropy of its arrangements. The products apart have no energy here, so no rise to them is counted.", "°C": [200, 300, 400], "forward": {"rev-vdW-DF2_zero_point_change_to_the_top_eV": -0.09, "rev-vdW-DF2_prefactor_over_the_top_at_300_°C_per_s": "1.4e+12", "log10_rate_constant_per_s": {"rev-vdW-DF2": [-0.7, 1.6, 3.2], "r²SCAN+rVV10": [-0.3, 1.9, 3.5], "optB88-vdW": [-1.2, 1.1, 2.8], "RPBE": [-3.1, -0.4, 1.5], "range": [2.8, 2.3, 2.0], "range_without_RPBE": [0.9, 0.8, 0.7]}}, "from_the_gas": {"about": "Of an ideal gas that is trapped at every collision, and then either leaves or takes this step, on 15 sites a nm².", "collisions_per_site_and_s_at_10_Pa": [5600.0, 5100.0, 4700.0], "log10_chance_per_collision": {"rev-vdW-DF2": [-11.0, -9.8, -8.9], "r²SCAN+rVV10": [-10.6, -9.4, -8.6], "optB88-vdW": [-9.9, -8.9, -8.2], "RPBE": [-24.5, -20.9, -18.4], "range": [14.6, 12.0, 10.2], "range_without_RPBE": [1.1, 0.9, 0.7]}}}, "in_rev-vdW-DF2": {"apart": {"Ti(CH3)2Cp2*": "no bond to the slab"}, "along_the_path": {"before": {"eV_against_the_top_on_the_structures_mesh": -1.26, "parting_Ti1–C18_Å": 2.35, "bonded": "no bond to the slab"}, "top": {"eV_against_the_top_on_the_structures_mesh": 0.0, "parting_Ti1–C18_Å": 2.49, "bonded": "C to 1 Si"}, "after": {"eV_against_the_top_on_the_structures_mesh": -1.28, "parting_Ti1–C18_Å": 4.45, "bonded": "Ti to 2 Si; C to 1 Si"}}, "at_the_top": {"bonds_to_the_slab_Å": {"C12–Si(l)": [2.13]}, "own_bonds_Å": {"Ti1–C2": 2.11, "Ti1–C6": 2.11, "C10–C12": 1.45, "C12–C14": 1.47, "C14–C16": 1.37, "Ti1–C18": 2.49, "C10–C18": 1.4, "C16–C18": 1.45, "Ti1–C20": 2.35, "Ti1–C22": 2.38, "C20–C22": 1.42, "Ti1–C24": 2.38, "C22–C24": 1.42, "Ti1–C26": 2.36, "C24–C26": 1.42, "Ti1–C28": 2.33, "C20–C28": 1.42, "C26–C28": 1.42}, "bader_charge_e": -0.02, "bader_charges_e": {"Ti1": 1.72, "C2": -0.41, "C6": -0.38, "C10": -0.06, "C12": -0.38, "C14": -0.06, "C16": -0.04, "C18": -0.22, "C20": -0.12, "C22": -0.12, "C24": -0.15, "C28": -0.12}, "work_function_eV": {"the_layer_alone": 4.85, "with_it": 4.08}, "wavenumbers_cm-1": "49i 40 51 60 73 78 84 98 114 121 169 180 191 215 228 240 255 279 294 307 367 434 484 511 535 560 577 579 592 597 598 721 780 797 806 807 819 826 831 832 843 878 899 907 910 938 974 1007 1011 1026 1050 1057 1059 1097 1099 1114 1131 1223 1248 1293 1342 1349 1363 1367 1370 1379 1388 1391 1427 1430 1470 2811 2873 2908 2980 2995 3024 3030 3058 3105 3109 3117 3134 3135 3145 3150 3166", "structure_Å": "Ti1 0.00 0.00 4.43; C2 0.55 2.02 4.70; H3 -0.11 2.79 4.30; H4 0.75 2.22 5.76; H5 1.51 2.05 4.15; C6 1.38 -0.55 5.93; H7 1.20 -0.07 6.90; H8 2.34 -0.18 5.53; H9 1.45 -1.64 6.06; C10 0.62 -3.08 2.98; H11 -0.40 -3.40 2.78; C12 1.76 -3.97 3.11; H13 1.67 -4.99 3.49; C14 2.91 -3.10 3.38; H15 3.93 -3.46 3.55; C16 2.52 -1.80 3.27; H17 3.17 -0.93 3.34; C18 1.08 -1.76 3.04; H19 0.55 -0.94 2.52; C20 -1.77 0.56 5.87; H21 -1.64 1.38 6.57; C22 -2.28 0.66 4.56; H23 -2.61 1.57 4.06; C24 -2.25 -0.63 3.97; H25 -2.55 -0.88 2.95; C26 -1.73 -1.53 4.93; H27 -1.56 -2.60 4.78; C28 -1.42 -0.80 6.10; H29 -1.01 -1.21 7.02; Si(l) 2.13 -4.29 1.04"}}, "notes": ["Ti(CH3)2Cp2* is taken as it lands from the gas, with no full bond from its Ti to the slab. A form with one may be much lower, and may be the one in which it lands on another face.", "The two faces' tops are bound in unlike ways, so their difference includes a change of path.", "In RPBE the reactant lies above the free molecule at this structure, so barriers and rates from that state mean little there."], "doubts": ["Some of these results are doubtful; see the notes after them."], "notes_on_the_results": {"doubts": ["Ti(CH3)2Cp2* has a pose 0.45 eV lower in rev-vdW-DF2 that counts as broken, though its Ti–C distance is only 2.71 Å, so its energy depends on where a bond is taken to end.", "In rev-vdW-DF2 2 of 4 starts of Ti(CH3)2Cp2* didn't stay as they were. The lowest of those became Ti(CH3)Cp2* + CH3*, 0.55 eV below the given state, which may be short-lived."]}, "run_times": ["a search for a fragment's layers with the learned potential PET-MAD (136 atoms): 6,369 s on 16 vCPUs (AMD EPYC).", "anneals by molecular dynamics, and relaxations with a learned potential, and not DFT (112 atoms): 98 s on one shared H100.", "relaxations with a learned potential, and not DFT (112 atoms): 3 s on one shared H100.", "rev-vdW-DF2 relaxation of a slab in our DFT code, 4 runs (112 atoms): 106 to 187 s each on 16 vCPUs (AMD EPYC).", "rev-vdW-DF2 single point on a slab in our DFT code, with a search for lower electronic states, 4 runs (112 to 141 atoms): 40 to 259 s each on 16 vCPUs (AMD EPYC).", "a search for a fragment's poses with the learned potential PET-MAD (141 atoms): 1,394 s on 16 vCPUs (AMD EPYC).", "a search for a step's saddles with the learned potential PET-MAD (141 atoms): 4,288 s on 16 vCPUs (Intel Xeon).", "rev-vdW-DF2 search for a saddle and its ends in our DFT code, with the learned potential PET-MAD choosing the steps (141 atoms): 1,658 s on 16 vCPUs (AMD EPYC).", "r²SCAN+rVV10 single point on a slab in our DFT code, with a search for lower electronic states, 2 runs (112 to 141 atoms): 127 to 175 s each on 16 vCPUs (AMD EPYC).", "optB88-vdW single point on a slab in our DFT code, with a search for lower electronic states, 2 runs (112 to 141 atoms): 45 to 55 s each on 16 vCPUs (AMD EPYC).", "RPBE single point on a slab in our DFT code, with a search for lower electronic states, 2 runs (112 to 141 atoms): 31 to 42 s each on 16 vCPUs (AMD EPYC).", "rev-vdW-DF2 force constants of an adsorbate by finite differences in our DFT code, 5 runs (141 atoms): 839 to 1,871 s each on 16 vCPUs (AMD EPYC, Intel Xeon)."]}